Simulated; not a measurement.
{"formula": "CuMnO2", "space_group": "C2/m", "property": "the elastic constants, and the bulk, shear and Young's moduli, in HSE06", "method": {"name": "small strains in HSE06, starting from the crystal as relaxed in HSE06", "program": "dft", "run_in": "HSE06", "as_run": ["The DFT code strained the relaxed crystal in HSE06. Its stresses aren't corrected for its coarse k-mesh, since r²SCAN may not hold this insulator's state."], "by_quantity": ["bulk modulus: HSE06, Hill's mean"], "in_general": "The crystal is relaxed in HSE06, with D3 dispersion if its ground state is in HSE06+D3 or has layers, chains or molecules, and strained slightly along each independent direction, in its magnetic order. Each cell's atoms are relaxed on a coarse k-mesh, and r²SCAN's change of stress on a fine one corrects for that, except in magnetic, correlated or nearly gapless insulators. The moduli are Hill's means at 0 K. The DFT code relaxes the crystal and each strained cell's atoms, and gives the stresses. Our own scripts combine them and fit the constants."}, "notes": ["The DFT code strained the relaxed crystal in HSE06. Its stresses aren't corrected for its coarse k-mesh, since r²SCAN may not hold this insulator's state."], "caution": "Some of these results are doubtful; see the notes after them.", "structure": {"cell": {"a": 5.68, "b": 2.875, "c": 5.876, "beta": 104.09}, "sites": [["Cu", "2a", 0, 0, 0], ["Mn", "2d", 0, 0.5, 0.5], ["O", "4i", 0.09, 0, 0.3223]], "relaxed_in": "HSE06", "starting_structure": "a calculated one from the Materials Project"}, "values": {"bulk_modulus_in_HSE06_in_GPa": 120, "shear_modulus_in_HSE06_in_GPa": 46, "Young's_modulus_in_HSE06_in_GPa": 122}, "notes_on_the_results": {"notes": ["Elastic constants in GPa (atoms relaxed under strains of about 1%, x along a and y in the plane of a and b, averaged over magnetic domains): C₁₁ = 118, C₁₂ = 53.3, C₁₃ = 71.8, C₂₂ = 292, C₂₃ = 102, C₃₃ = 384, C₄₄ = 28.1, C₅₅ = 17.3, C₆₆ = 48.5, C₁₅ = −0.1, C₂₅ = −0.4, C₃₅ = −0.6, C₄₆ = −2.8.", "A polycrystal, by Hill's mean: bulk modulus 120 GPa, shear modulus 45.9 GPa, Young's modulus 122 GPa, Poisson's ratio 0.33. The crystal is so anisotropic that the mean is only a rough guide, since Reuss's and Voigt's bounds put the bulk modulus between 102 and 139 GPa and the shear modulus between 35.2 and 56.6 GPa."]}, "run_times": {"this_calculation": ["HSE06 relaxation in a fixed cell for the elastic constants, 13 runs (8 atoms, 63 k-points, spin-polarised): from 17 s (3 steps) to 68 s (4 steps) on 16 vCPUs, summing to 6.8 min."]}}